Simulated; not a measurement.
{"material": "amorphous B₆₇Si₂₃La₁₀ oxide", "family": "silicate glasses and oxynitrides", "design": {"base": "B", "second": "Si", "second_percent": 23, "third": "La", "third_percent": 10, "fourth": null, "fourth_percent": 0, "nitrogen": 0}, "nominal_atomic_percent": {"B": 25.62, "La": 3.82, "O": 61.76, "Si": 8.8}, "method": "One cell of this glass, which learned potentials quenched from the melt and DFT then relaxed. One cell's values scatter about the glass's. Springs kept the hot anions from pairing. So fast a quench leaves more disorder than a real glass has, and the composition may really crystallise or unmix. VASP then calculated the cells in r²SCAN+rVV10 at one k-point, without spin. A cell counts as relaxed if no force is over 0.15 eV/Å. A learned potential proposes how the ions follow a strain or a field, and directions in which it slides are pinned. That can leave one cell's modulus a fifth too high. The moduli are Voigt's averages, an upper bound. Neighbours are counted within 1.32 times the cation's usual distance to its three nearest anions, and their means are over the cations. The mean bond length averages each kind of bond's median. The formation energy is from the elements' crystals and molecules, whose runs had their own cutoff and k-meshes, with no correction. The electrons' responses are plain r²SCAN's. The spectrum is of independent electrons on a finer mesh, with the empty bands raised by HSE06's shift. Tauc's line is fitted where α is 30,000 to 200,000 per cm, and no gap is given where it ends well below the cells' lowest transitions. The index is at 633 nm, from ε∞ in a finite field, with that spectrum's dispersion.", "check_against_measurements": {"summary": "Against measurements on dense films and bulk glasses of oxides and oxynitrides, this method's mean error, and its root-mean-square error in a change, were: density 1% low and 5% (45 cases); Young's modulus 18% low and 21% (29 cases); index 1% high and 3% (34 cases); dielectric constant κ 3% low and 37% (76 cases); Tauc gap 13% low and 23% (31 cases, and 1 with no value). Over amorphous materials of all sorts, they were 1% high and 2% for 50 bond lengths, and 1% high and 13% for 53 coordination numbers. No formation energy or thermal conductivity was compared.", "properties": {"density": {"bar": "met", "least_change_taken_as_resolved": "12%"}, "Young's modulus": {"bar": "missed, with an error in a change of 21% (23% among films), against a bar of 11% and 64% for predicting no change", "least_change_taken_as_resolved": "26%"}, "refractive index": {"bar": "missed, with an error in a change of 4.1% among films, against a bar of 3.5% and 19% for predicting no change", "least_change_taken_as_resolved": "7%"}, "dielectric constant κ": {"bar": "missed, with an error in a change of 37% (45% among films), against a bar of 15% and 90% for predicting no change", "least_change_taken_as_resolved": "57%"}, "Tauc gap": {"bar": "missed, with an error in a change of 23%, against a bar of 9% and 39% for predicting no change", "least_change_taken_as_resolved": "26%"}, "mean bond length": {"bar": "missed, with an error in a change of 2.7% among films, against a bar of 2% and 22% for predicting no change", "least_change_taken_as_resolved": "4%"}, "mean coordination number": {"bar": "missed, with an error in a change of 13% (15% among films), against a bar of 10% and 69% for predicting no change", "least_change_taken_as_resolved": "17%"}}}, "atoms_in_the_cell": {"B": 26, "La": 4, "O": 63, "Si": 9}, "density_g_per_cm3": 2.579, "youngs_modulus_gpa": 38.504, "mean_coordination": 3.692, "mean_bond_length_angstrom": 1.661, "formation_energy_ev_per_atom": -2.77, "static_dielectric_constant": 5.432, "refractive_index": 1.542, "tauc_gap_ev": 6.768, "bulk_modulus_gpa": 32.27, "shear_modulus_gpa": 14.796, "electronic_dielectric_constant": 2.352, "hse06_gap_between_levels_at_gamma_ev": 6.35, "failures": [], "structure_from_the_learned_potential": {"cubic_cell_side_angstrom": 11.054, "positions_angstrom": {"B": [[6.708, 2.902, 5.538], [2.853, 9.789, 2.097], [4.471, 1.115, 10.814], [4.207, 0.92, 7.457], [0.611, 9.356, 0.946], [5.824, 7.678, 3.747], [8.447, 5.882, 7.001], [3.96, 2.85, 9.11], [7.797, 8.018, 6.136], [7.743, 8.682, 9.519], [1.332, 1.1, 6.401], [1.044, 5.216, 8.985], [4.964, 5.829, 0.355], [7.169, 8.441, 1.795], [7.293, 1.307, 7.267], [6.487, 7.123, 8.002], [4.589, 1.495, 5.019], [9.616, 3.079, 0.445], [3.581, 5.349, 9.438], [9.182, 10.706, 3.089], [7.993, 0.079, 9.297], [10.665, 5.17, 0.068], [1.683, 2.979, 8.112], [10.785, 10.411, 6.711], [4.624, 6.272, 6.785], [10.726, 5.763, 7.143]], "La": [[10.695, 7.958, 4.516], [1.709, 7.929, 7.584], [6.85, 3.939, 9.441], [1.69, 2.785, 0.659]], "O": [[6.109, 5.267, 11.03], [6.524, 8.556, 2.984], [7.236, 2.595, 6.784], [5.077, 6.765, 7.962], [9.757, 6.171, 0.001], [0.812, 3.995, 8.207], [6.446, 6.503, 4.094], [3.752, 1.555, 3.963], [9.668, 0.057, 6.322], [4.503, 9.338, 10.207], [2.815, 6.236, 3.587], [6.961, 7.627, 9.247], [9.507, 5.069, 7.202], [1.792, 2.252, 6.959], [10.179, 9.899, 3.462], [4.18, 9.675, 1.778], [7.547, 1.215, 8.61], [10.292, 1.872, 0.646], [0.757, 5.014, 10.406], [8.303, 0.222, 4.013], [2.013, 9.359, 9.307], [8.908, 8.551, 10.248], [3.898, 6.042, 10.544], [3.22, 0.489, 10.637], [4.693, 6.22, 1.667], [7.331, 5.827, 7.775], [4.776, 4.51, 3.613], [7.15, 0.237, 6.438], [1.91, 9.187, 1.305], [2.419, 5.712, 8.78], [5.495, 0.403, 0.313], [3.816, 10.878, 8.168], [4.612, 2.403, 10.401], [4.595, 8.043, 4.217], [8.241, 9.06, 5.364], [8.61, 6.903, 6.057], [10.844, 8.255, 1.031], [0.267, 6.25, 6.059], [4.561, 2.125, 8.007], [2.849, 4.292, 1.75], [1.416, 0.876, 5.07], [5.773, 2.165, 4.917], [0.772, 0.128, 7.196], [8.882, 10.983, 1.762], [7.454, 9.932, 8.991], [8.361, 7.772, 1.669], [4.336, 4.264, 8.988], [1.92, 8.29, 4.987], [10.847, 9.066, 6.651], [0.158, 6.216, 8.398], [7.109, 4.073, 4.943], [3.479, 6.817, 6.228], [2.513, 2.721, 9.198], [0.149, 10.559, 0.474], [6.597, 9.07, 0.718], [6.724, 8.066, 6.91], [8.512, 3.252, 10.818], [1.537, 1.677, 2.532], [5.23, 5.27, 6.108], [2.487, 10.412, 3.236], [10.446, 4.108, 0.944], [8.969, 0.259, 10.202], [4.256, 0.738, 6.106]], "Si": [[3.183, 7.373, 4.679], [3.734, 5.278, 2.606], [9.802, 0.321, 0.51], [5.874, 5.082, 4.628], [9.442, 7.688, 0.436], [2.273, 0.902, 3.697], [8.328, 10.682, 5.512], [3.291, 10.235, 9.571], [5.181, 9.84, 0.531]]}}, "structure_relaxed_by_dft": {"cubic_cell_side_angstrom": 11.054, "positions_angstrom": {"B": [[6.779, 2.929, 5.575], [2.798, 9.727, 2.081], [4.45, 1.105, 10.836], [4.249, 0.995, 7.489], [0.575, 9.265, 0.919], [5.822, 7.676, 3.755], [8.399, 5.918, 7.108], [3.987, 2.898, 9.14], [7.733, 8.036, 6.189], [7.575, 8.657, 9.55], [1.382, 1.2, 6.377], [1.088, 5.271, 9.047], [5.103, 5.934, 0.334], [7.121, 8.395, 1.766], [7.317, 1.31, 7.307], [6.354, 7.115, 8.001], [4.69, 1.476, 5.023], [9.646, 3.019, 0.462], [3.662, 5.45, 9.48], [9.12, 10.659, 3.061], [7.948, 0.053, 9.345], [10.653, 5.129, 0.081], [1.724, 3.059, 8.092], [10.824, 10.502, 6.674], [4.543, 6.196, 6.714], [10.699, 5.808, 7.266]], "La": [[10.599, 7.928, 4.568], [1.735, 7.933, 7.559], [6.882, 3.911, 9.484], [1.746, 2.796, 0.629]], "O": [[6.234, 5.326, 11.025], [6.519, 8.553, 2.978], [7.294, 2.603, 6.823], [4.956, 6.72, 7.894], [9.697, 6.082, 11.026], [0.849, 4.075, 8.212], [6.487, 6.533, 4.155], [3.89, 1.428, 3.936], [9.678, 0.089, 6.256], [4.398, 9.347, 10.19], [2.892, 6.117, 3.507], [6.74, 7.647, 9.256], [9.469, 5.133, 7.385], [1.851, 2.359, 6.923], [10.094, 9.819, 3.433], [4.128, 9.619, 1.768], [7.533, 1.207, 8.656], [10.33, 1.814, 0.65], [0.771, 5.005, 10.451], [8.258, 0.194, 3.992], [1.924, 9.455, 9.239], [8.797, 8.438, 10.172], [4.062, 6.215, 10.513], [3.166, 0.515, 10.678], [4.82, 6.293, 1.66], [7.239, 5.833, 7.809], [4.938, 4.481, 3.506], [7.172, 0.245, 6.472], [1.859, 9.067, 1.323], [2.455, 5.776, 8.872], [5.456, 0.356, 0.318], [3.812, 10.984, 8.216], [4.618, 2.387, 10.419], [4.569, 7.994, 4.205], [8.201, 9.067, 5.411], [8.592, 6.945, 6.174], [10.786, 8.178, 0.922], [0.205, 6.277, 6.152], [4.603, 2.213, 8.017], [3.067, 4.276, 1.574], [1.516, 0.926, 5.058], [5.845, 2.205, 4.93], [0.755, 0.277, 7.18], [8.848, 10.961, 1.733], [7.306, 9.943, 9.095], [8.305, 7.717, 1.614], [4.373, 4.309, 9.093], [1.861, 8.18, 4.847], [10.946, 9.158, 6.603], [0.191, 6.285, 8.49], [7.193, 4.107, 4.994], [3.39, 6.715, 6.149], [2.535, 2.768, 9.189], [0.141, 10.493, 0.486], [6.518, 8.992, 0.683], [6.624, 8.062, 6.909], [8.541, 3.182, 10.833], [1.683, 1.754, 2.531], [5.183, 5.21, 6.043], [2.421, 10.404, 3.187], [10.46, 4.062, 0.964], [8.998, 0.181, 10.176], [4.336, 0.78, 6.146]], "Si": [[3.149, 7.283, 4.596], [3.881, 5.252, 2.514], [9.81, 0.273, 0.497], [5.938, 5.073, 4.608], [9.37, 7.612, 0.368], [2.361, 0.897, 3.677], [8.317, 10.691, 5.506], [3.219, 10.293, 9.565], [5.115, 9.793, 0.513]]}}, "run_times": ["melt and quench on the learned potential PET-MAD-S 1.6 (with VASP's single points, to correct its pressure), 6 runs (102 atoms): 6,392 to 7,570 s each on 4 vCPUs (AMD EPYC).", "r²SCAN+rVV10 relaxation in VASP, 6 runs (102 atoms): 527 to 1,559 s each on 16 vCPUs (AMD EPYC).", "r²SCAN response to a field in VASP, 4 runs (102 atoms): 1,150 to 2,785 s each on 16 vCPUs (AMD EPYC, Intel Xeon).", "r²SCAN+rVV10 force constants in VASP, 4 runs (102 atoms): 603 to 876 s each on 16 vCPUs (AMD EPYC).", "r²SCAN+rVV10 elastic constants in VASP, 5 runs (102 atoms): 820 to 1,484 s each on 16 vCPUs (AMD EPYC, Intel Xeon).", "HSE06 levels in VASP, 4 runs (102 atoms): 175 to 253 s each on 16 vCPUs (AMD EPYC).", "r²SCAN optical spectrum in VASP, 4 runs (102 atoms): 519 to 859 s each on 16 vCPUs (AMD EPYC, Intel Xeon).", "r²SCAN+rVV10 elastic constants in VASP, with no result: 474 s on 16 vCPUs (AMD EPYC)."]}